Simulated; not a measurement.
{"formula": "V2CrCo", "space_group": "P4/mmm", "property": "orbital make-up of the electronic states", "method": {"name": "r²SCAN, with Löwdin's projections of the states", "program": "our DFT code", "known_error": "In our tests on 61 crystals, our DFT code and VASP agreed within 0.05 eV on a centre and 1 point on a share nine times in ten, but another choice of orbitals often changes a share by 10 to 60% of itself, and typically moves a centre by 0.1 eV, or by 0.3 for an early metal's d and 0.7 for a metal's p."}, "notes": ["Our DFT code projects the states on free atoms' orbitals, made orthogonal by Löwdin's method, and our own script averages over energy, so counts and shares are approximate.", "A shell's centre is the mean energy of the middle 80% of its filled states, over all its element's atoms, and its marks are the means around their 10% and 90% points. Its count includes its share of the bonds, so a formally empty shell has one too.", "Energies are from the Fermi level, and states are counted down to −12 eV, or −17 for V 3d and Cr 3d. A shell may have gaps between its marks, so its centre is a mean and needn't be a level. Weight in a distant band can pull a mark far out, and the centre too.", "Densities of states are of both spins, and are converged to about 5%, except beside narrow peaks and in dips. Those at the Fermi level are averaged over about 0.1 eV, so beside a steep edge they take in its tail.", "The rest of the states lies in shells that aren't named, such as most elements' outer s, or in no orbital, as between the atoms. Most metals' empty p shells aren't projected on, so their neighbours' counts and shares take in part of that weight.", "The remaining notes are on the crystal's structure and ground state.", "r²SCAN puts the magnetic metals Cr, Fe and Co too low in energy beside many of their compounds, so one that has been made can seem unstable, most of all where that element is among its competing phases.", "r²SCAN can give a metal moments that are too large, or that the real one lacks, and can choose the wrong order."], "values": {"filled_shells": {"V 3d": {"electrons_per_atom": 3.9, "centre_eV": -1.89, "lower_mark_eV": -3.8, "upper_mark_eV": -0.4}, "Cr 3d": {"electrons_per_atom": 5.2, "centre_eV": -1.81, "lower_mark_eV": -3.6, "upper_mark_eV": -0.6}, "Co 3d": {"electrons_per_atom": 7.8, "centre_eV": -2.4, "lower_mark_eV": -3.9, "upper_mark_eV": -0.9}}, "states_at_the_fermi_level_per_eV_per_atom": 0.77, "mean_states_per_eV_per_atom_in_ranges_from_the_fermi_level": {"−1.5 to 0 eV": 1.36, "−0.3 to 0 eV": 0.86, "0 to 0.3 eV": 0.6, "0 to 1.5 eV": 0.78}, "shares_at_the_fermi_level_percent": {"V 3d": 56, "Cr 3d": 17, "Co 3d": 13, "the rest": 14}, "states_at_the_fermi_level_per_eV_per_atom_of_its_element": {"V 3d": 0.86, "Cr 3d": 0.53, "Co 3d": 0.41}}, "structure": {"cell": {"a": 4.084, "c": 2.914}, "sites": [["V", "2e", 0, 0.5, 0.5], ["Cr", "1a", 0, 0, 0], ["Co", "1c", 0.5, 0.5, 0]], "relaxed_in": "r²SCAN", "starting_structure": "a calculated one from the Alexandria database"}, "ground_state": {"method": "r²SCAN", "program": "our DFT code", "energy_above_hull_meV_per_atom": 42, "magnetic_order": "ferrimagnetic"}, "notes_on_the_results": {"notes": ["Within 1.5 eV of the Fermi level the density of states, per eV and atom and averaged over about 0.1 eV, is highest (1.88) at −1.10 eV. Within 1.5 eV of the Fermi level it is lowest (0.41) at +0.40 eV."]}, "run_times": {"this_property": ["Our DFT code, r²SCAN single point with density of states (4 atoms, 972 k-points, 5,632-point k-mesh for the density of states, spin-polarised): 74 s on 4 vCPUs (Intel Xeon)."]}}